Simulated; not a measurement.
{"formula": "CsAgWS4", "space_group": "P2_1/m", "property": "orbital make-up of the electronic states", "method": {"name": "r²SCAN+rVV10, with Löwdin's projections of the states", "program": "our DFT code", "known_error": "In our tests on 61 crystals, our DFT code and VASP agreed within 0.05 eV on a centre and 1 point on a share nine times in ten, but another choice of orbitals often changes a share by 10 to 60% of itself, and typically moves a centre by 0.1 eV, or by 0.3 for an early metal's d and 0.7 for a metal's p."}, "notes": ["Our DFT code projects the states on free atoms' orbitals, made orthogonal by Löwdin's method, and our own script averages over energy, so counts and shares are approximate.", "A shell's centre is the mean energy of the middle 80% of its filled states, over all its element's atoms, and its marks are the means around their 10% and 90% points. Its count includes its share of the bonds, so a formally empty shell has one too.", "Energies are from the valence-band top, and states are counted down to −12 eV, or −17 for Cs 5p, W 5d and S 3p. A shell may have gaps between its marks, so its centre is a mean and needn't be a level. Weight in a distant band can pull a mark far out, and the centre too.", "The shares of the highest filled and the lowest empty state are means over any states that are degenerate with them. Those within 0.3 eV can differ, since a flatter band nearby can outweigh that state.", "The rest of the states lies in shells that aren't named, such as most elements' outer s, or in no orbital, as between the atoms. Most metals' empty p shells aren't projected on, so their neighbours' counts and shares take in part of that weight.", "The empty d shell of Cs isn't projected on, so the other atoms' shares take in part of that weight.", "These states are calculated without spin–orbit coupling, which would split Cs 5p and W 5d.", "The remaining notes are on the crystal's structure and ground state.", "r²SCAN+rVV10 puts Cu's and Ag's filled d levels too high, so such a compound's gap is typically 0.6 to 1.1 eV too narrow, and can close."], "values": {"filled_shells": {"Cs 5p": {"electrons_per_atom": 6.0, "centre_eV": -7.85, "lower_mark_eV": -7.9, "upper_mark_eV": -7.6}, "Ag 4d": {"electrons_per_atom": 9.7, "centre_eV": -3.67, "lower_mark_eV": -4.7, "upper_mark_eV": -1.7}, "W 5d": {"electrons_per_atom": 4.7, "centre_eV": null, "lower_mark_eV": null, "upper_mark_eV": -2.4}, "S 3p": {"electrons_per_atom": 4.6, "centre_eV": -2.45, "lower_mark_eV": -4.4, "upper_mark_eV": -0.5}}, "shares_within_0.3_eV_of_the_valence_band_top_percent": {"S 3p": 84, "Ag 4d": 13, "W 5d": 1, "the rest": 2}, "shares_within_0.3_eV_of_the_conduction_band_bottom_percent": {"W 5d": 52, "S 3p": 36, "Ag 4d": 3, "the rest": 9}, "shares_of_the_highest_filled_state_percent": {"S 3p": 89, "Ag 4d": 9, "W 5d": 1, "the rest": 1}, "shares_of_the_lowest_empty_state_percent": {"W 5d": 49, "S 3p": 38, "Ag 4d": 4, "the rest": 9}}, "structure": {"cell": {"a": 5.854, "b": 7.293, "c": 9.651, "beta": 107.23}, "sites": [["Cs", "2e", 0.2219, 0.25, 0.3769], ["Ag", "2e", 0.6574, 0.25, 0.8161], ["W", "2e", 0.1489, 0.25, 0.7966], ["S", "2e", 0.0558, 0.25, 1.0006], ["S", "2e", 0.83, 0.25, 0.5992], ["S", "4f", 0.3527, -0.0034, 0.7919]], "relaxed_in": "r²SCAN+rVV10", "starting_structure": "a calculated one from the Alexandria database"}, "ground_state": {"method": "r²SCAN+rVV10", "program": "our DFT code", "energy_above_hull_meV_per_atom": 57, "magnetic_order": "none"}, "notes_on_the_results": {"notes": ["Part of W 5d lies far down, among the s bands, which pull its lower mark down to −8.9 eV, and can pull its centre too, which comes out at −3.61 eV, so neither is given as a value.", "The highest energy at which Cs 5p holds most of the states is −7.74 eV, and the next band begins 2.25 eV above that."]}, "run_times": {"this_property": ["Our DFT code, r²SCAN+rVV10 single point with density of states (14 atoms, 60 k-points, 480-point k-mesh for the density of states): 20 s on 16 vCPUs (AMD EPYC)."]}}